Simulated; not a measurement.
{"formula": "Hf2TiZn5", "space_group": "I4/mmm", "property": "orbital make-up of the electronic states", "method": {"name": "r²SCAN, with Löwdin's projections of the states", "program": "our DFT code", "known_error": "In our tests on 61 crystals, our DFT code and VASP agreed within 0.05 eV on a centre and 1 point on a share nine times in ten, but another choice of orbitals often changes a share by 10 to 60% of itself, and typically moves a centre by 0.1 eV, or by 0.3 for an early metal's d and 0.7 for a metal's p."}, "notes": ["Our DFT code projects the states on free atoms' orbitals, made orthogonal by Löwdin's method, and our own script averages over energy, so counts and shares are approximate.", "A shell's centre is the mean energy of the middle 80% of its filled states, over all its element's atoms, and its marks are the means around their 10% and 90% points. Its count includes its share of the bonds, so a formally empty shell has one too.", "In our tests against measurement (in arXiv:1505.05245 and arXiv:2007.11150), r²SCAN put the d states of Zn and Cd 1.6 to 3.2 eV too high.", "Energies are from the Fermi level, and states are counted down to −17 eV. A shell may have gaps between its marks, so its centre is a mean and needn't be a level. Weight in a distant band can pull a mark far out, and the centre too.", "Densities of states are of both spins, and are converged to about 5%, except beside narrow peaks and in dips. Those at the Fermi level are averaged over about 0.1 eV, so beside a steep edge they take in its tail.", "The rest of the states lies in shells that aren't named, such as most elements' outer s, or in no orbital, as between the atoms. Most metals' empty p shells aren't projected on, so their neighbours' counts and shares take in part of that weight.", "These states are calculated without spin–orbit coupling, which would split Hf 5d."], "values": {"filled_shells": {"Hf 5d": {"electrons_per_atom": 3.7, "centre_eV": -2.01, "lower_mark_eV": -5.6, "upper_mark_eV": -0.4}, "Ti 3d": {"electrons_per_atom": 3.4, "centre_eV": -1.78, "lower_mark_eV": -5.4, "upper_mark_eV": -0.4}, "Zn 3d": {"electrons_per_atom": 9.9, "centre_eV": -7.68, "lower_mark_eV": -8.2, "upper_mark_eV": -7.3}}, "states_at_the_fermi_level_per_eV_per_atom": 0.35, "mean_states_per_eV_per_atom_in_ranges_from_the_fermi_level": {"−1.5 to 0 eV": 0.57, "−0.3 to 0 eV": 0.4, "0 to 0.3 eV": 0.37, "0 to 1.5 eV": 0.72}, "shares_at_the_fermi_level_percent": {"Hf 5d": 51, "Ti 3d": 28, "Zn 3d": 2, "the rest": 19}, "states_at_the_fermi_level_per_eV_per_atom_of_its_element": {"Hf 5d": 0.73, "Ti 3d": 0.8, "Zn 3d": 0.01}}, "structure": {"cell": {"a": 4.365, "c": 13.426}, "sites": [["Hf", "4e", 0, 0, 0.2544], ["Ti", "2a", 0, 0, 0], ["Zn", "2b", 0, 0, 0.5], ["Zn", "8g", 0, 0.5, 0.1126]], "relaxed_in": "r²SCAN", "starting_structure": "a calculated one from the Alexandria database"}, "ground_state": {"method": "r²SCAN", "program": "our DFT code", "energy_above_hull_meV_per_atom": 86, "magnetic_order": "none"}, "notes_on_the_results": {"notes": ["Within 1.5 eV of the Fermi level the density of states, per eV and atom and averaged over about 0.1 eV, is highest (0.99) at +0.85 eV. Within 1.5 eV of the Fermi level it is lowest (0.35) at −0.05 eV."]}, "run_times": {"this_property": ["Our DFT code, r²SCAN single point with density of states (8 atoms, 9×9×9 k-mesh, 16×16×16 k-mesh for the density of states): 20 s on 16 vCPUs (AMD EPYC)."]}}